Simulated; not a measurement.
{"formula": "Ca2GdBiO6", "space_group": "R3", "property": "magnetocrystalline anisotropy and orbital moments", "method": {"name": "r²SCAN with spin–orbit coupling, in the projected form, by second variation, and then self-consistently", "program": "dft", "known_error": "On insulators of Gd and Eu in our tests, the results that passed our checks missed the measured anisotropy by up to 0.4 meV for each such atom. r²SCAN has no unique form for spins that can tilt. On 60 random magnets with small cells, in the DFT code but with older PAW data and coarser k-meshes, the spin–orbit part in its multicollinear form, which we trust less, differed from the projected form's by a median of 21%, and had the other sign for 6."}, "notes": ["These values belong to the calculated collinear order, which may well not be the real one, and another order would have others.", "A half-filled f shell has next to no orbital moment, so its own anisotropy is small. In our tests on gadolinium and on compounds of it and of europium, the results that passed our checks missed the measured anisotropy by up to 0.4 meV for each such atom in insulators, in r²SCAN, and by up to 1.8 in metals, in PBEsol.", "The anisotropy is for 0 K, and includes the dipolar energy. We haven't tested the orbital moments against measurements.", "The remaining notes are on the crystal's structure and ground state.", "The gap in r²SCAN is typically 20 to 30% too narrow, by our tests.", "r²SCAN can choose the wrong magnetic order, or give one to a crystal that really has none."], "caution": "Some of these results are doubtful; see the notes after them.", "values": {"anisotropy_constant_MJ_per_m3": 0.011, "anisotropy_energy_meV_per_magnetic_atom": 0.01, "easy_axis": "c", "direction_is_clear_of_the_known_error": false, "spin_magnetisation_T": 0.56, "orbital_moments_μB": {"spins along c": {"Gd": 0.016}, "spins along a": {"Gd": 0.015}}}, "structure": {"cell": {"a": 5.796, "c": 14.974}, "sites": [["Ca", "3a", 0, 0, 0], ["Ca", "3a", 0, 0, 0.4971], ["Gd", "3a", 0, 0, 0.2203], ["Bi", "3a", 0, 0, 0.713], ["O", "9b", 0.0554, 0.3399, 0.7817], ["O", "9b", 0.0657, 0.6933, 0.2872]], "relaxed_in": "r²SCAN", "starting_structure": "a guess, made by putting other elements into another crystal's structure, and relaxing or resizing it with learned potentials"}, "ground_state": {"method": "r²SCAN", "program": "dft", "energy_above_hull_meV_per_atom": 6, "magnetic_order": "ferromagnetic", "kind_of_order_is_decided_in_this_method": false}, "notes_on_the_results": {"notes": ["Spin–orbit coupling is added to the collinear state by second variation, and then self-consistently. In r²SCAN the spin moments within atomic spheres are Gd 6.82 μB. Without spin–orbit coupling, and on a rough k-mesh, the gap is about 2.5 eV. With the coupling, the narrowest in the self-consistent runs is 2.49 eV.", "The easy axis comes out as c. Spins at right angles to it, along a, cost 0.0104 meV per magnetic atom more, so K = 0.0115 MJ/m³, to within about 0.0020 from the k-points and their smearing. K is less than semilocal functionals can miss by for half-filled f shells, so which direction is easier isn't settled.", "In meV per magnetic atom, the energy along a less that along c is made of +0.0167 from spin–orbit coupling in second variation, −0.0013 from making it self-consistent and −0.0050 from the dipolar fields between the atoms (without a sample's shape). Half the change in each element's spin–orbit energy is Ca −0.0009, Gd +0.0282, Bi −0.0190, O −0.0008. That splits what two elements cause together equally between them, and would add up to the first part if second order were exact. Here the shares add up to +0.0075, which is far from it, so they are at best a rough guide to which element causes the anisotropy.", "Orbital moments are means over a site's atoms, projected on orthogonalised (Löwdin) atomic orbitals, in second variation, and positive where parallel to the atom's spin.", "The anisotropy field 2|K|/M would be 0.051 T and the hardness 0.21, but no field, magnetic hardness or energy product is given as a value, since K's sign isn't settled.", "The dipolar part is summed over the spin density of the run without spin–orbit coupling. It leaves out each atom's field on itself, taking an atom to be all the points that lie nearest to it. With touching spheres as the atoms, it would be −0.0037 meV per magnetic atom, in place of −0.0050.", "In its projected form, r²SCAN sees the spin density only along the direction that is being tested, so a tilt of the spins away from that direction has no exchange field.", "The finest k-mesh has 512 points, with a smearing of 0.05 eV. The directions are compared by their free energies at that smearing. The PAW data and the cutoff, of 594 eV, are the defaults of the DFT code.", "The remaining notes are on the crystal's structure and ground state.", "The magnetic order is undecided, since the lowest states are too close to rank with confidence.", "The gap depends on the order: in r²SCAN and on the same k-points, another state, with opposed spins and no net moment, has a gap that is 0.10 eV wider."]}, "run_times": {"this_property": ["r²SCAN single point (10 atoms, 4×4×4 k-mesh, spin-polarised): 11 s on 8 vCPUs (Intel Xeon).", "NumPy and SciPy, dipolar sum over the spin density: 5 s on 8 vCPUs (Intel Xeon).", "r²SCAN single point with force-theorem magnetic anisotropy, continued from the converged state (10 atoms, 4×4×4 k-mesh, 8×8×8 k-mesh for the non-self-consistent bands, spin-polarised): 68 s on 8 vCPUs (Intel Xeon).", "r²SCAN+SOC single point, 2 runs (10 atoms, 8×8×8 k-mesh, non-collinear): 1.9 to 5.5 min each on 8 vCPUs (Intel Xeon).", "Together these used 70 vCPU-minutes."]}}